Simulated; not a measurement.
{"formula": "Ag3PdCl6F2", "space_group": "C2/m", "property": "relaxed structure and formation energy", "method": {"name": "r²SCAN", "program": "dft", "known_error": "On oxides and halides in our tests, it missed measured formation enthalpies by 0.07 eV per atom and volumes by 1% on average. Its competing phases and elements may have used any of our builds. Put on one zero, their energies agreed within 0.13 meV per atom in nine of ten, but about one magnetic run in fifty ended in another state."}, "notes": ["A learned potential took the relaxation's first steps, and DFT finished it. No distortion of lower symmetry was looked for, except any that an order of spins or orbitals brings, so the crystal may be unstable against one.", "The hull is built from a list of measured and predicted phases of these elements, in the same method. Most of those were relaxed by a learned potential and then loosely by DFT, which in a few left the potential's cell as it was.", "In our tests the cohesive energies of 22 transition metals missed by 0.4 eV per atom on average, and a compound carries its elements' errors in proportion.", "The states at the Fermi level are averaged over about 0.1 eV.", "A label such as Ag1 counts that element's sites, in the structure's order.", "Our list of phases has no other structure of this formula, so none was compared.", "Without a U, r²SCAN can turn an insulating oxide or halide with moments into a metal.", "r²SCAN can give a metal moments that are too large, or that the real one lacks, and can choose the wrong order."], "caution": "Some of these results are doubtful; see the notes after them.", "values": {"formation_energy_eV_per_atom": -0.751, "energy_above_hull_meV_per_atom": 55, "cohesive_energy_eV_per_atom": 2.61, "band_gap_eV": 0.0, "states_at_fermi_level_per_eV_per_atom": 0.2, "unenhanced_sommerfeld_coefficient_mJ_per_K2_per_mol_of_atoms": 0.47, "density_g_per_cm3": 4.43, "volume_Å3_per_atom": 21.25, "magnetic_order": "ferromagnetic", "kind_of_order_is_decided_in_this_method": false, "net_moment_μB_per_formula_unit": 0.95, "dimensions_of_bonding": 3, "is_polar": false, "nearest_neighbours_Å": {"Ag–F": 2.09, "Pd–Cl": 2.32}, "neighbours": {"Ag1": "2 F at 2.09 Å (180° apart) and 4 Cl at 2.90 Å [AgF₂Cl₄ octahedron, angles 75 to 105°]", "Ag2": "2 F at 2.35 Å (180° apart) and 4 Cl (2 at 2.60 and 2 at 2.81 Å) [AgF₂Cl₄ octahedron, angles 76 to 104°]", "Pd": "6 Cl (2 at 2.32 and 4 at 2.35 Å) [PdCl₆ octahedron]", "Cl1": "1 Pd at 2.32 Å and 2 Ag at 2.60 Å", "Cl2": "1 Pd at 2.35 Å and 2 Ag at 2.81 and 2.90 Å", "F": "3 Ag (1 at 2.09 and 2 at 2.35 Å)"}, "shortest_distances_of_other_pairs_Å": {"Ag–Ag": 3.44, "Ag–Pd": 3.76}, "lowest_mixture_of_other_formulas": [{"formula": "Ag2PdCl6", "space_group": "Pnnm", "share_of_atoms": 0.562, "formation_energy_eV_per_atom": -0.628, "structure_is_from": "OQMD"}, {"formula": "Ag3PdF8", "space_group": "R-3m", "share_of_atoms": 0.25, "formation_energy_eV_per_atom": -1.413, "structure_is_by_analogy": true}, {"formula": "Ag3Cl5", "space_group": "C2/m", "share_of_atoms": 0.167, "formation_energy_eV_per_atom": -0.584, "structure_is_by_analogy": true}, {"formula": "Cl2", "space_group": "Cmce", "share_of_atoms": 0.021, "formation_energy_eV_per_atom": -0.108, "structure_is_from": "the Materials Project"}], "energy_above_that_mixture_meV_per_atom": 55}, "structure": {"cell": {"a": 13.381, "b": 6.874, "c": 5.846, "beta": 108.5}, "sites": [["Ag", "2a", 0, 0, 0], ["Ag", "4f", 0.25, 0.25, 0.5], ["Pd", "2d", 0, 0.5, 0.5], ["Cl", "4i", 0.3905, 0, 0.7383], ["Cl", "8j", 0.1015, 0.2564, 0.7478], ["F", "4i", 0.1479, 0, 0.2654]], "relaxed_in": "r²SCAN", "before_relaxation": {"source": "a calculated one from the Alexandria database", "space_group": "C2/m", "cell": {"a": 13.303, "b": 7.136, "c": 5.912, "beta": 106.86}, "sites": [["Ag", "2a", 0, 0, 0], ["Ag", "4f", 0.25, 0.25, 0.5], ["Pd", "2d", 0, 0.5, 0.5], ["Cl", "4i", 0.3856, 0, 0.7352], ["Cl", "8j", 0.1002, 0.2619, 0.7422], ["F", "4i", 0.1477, 0, 0.2628]]}}, "notes_on_the_results": {"notes": ["Through its 4 Cl and 2 F, Ag1 shares corners with 8 Ag (Ag–F/Cl–Ag 132 to 141°) and 4 Pd. Through its 4 Cl and 2 F, Ag2 shares edges with 2 Ag and 2 Pd, and corners with 4 Ag (Ag–F/Cl–Ag 132 to 141°). Through its 6 Cl, Pd shares edges with 4 Ag, and corners with 4 Ag.", "The formation energy is relative to fcc Ag, fcc Pd (ferromagnetic in r²SCAN, unlike the real metal; the moments lower that metal by about 10 meV per Pd atom), Cl₂ molecules and F₂ molecules.", "The magnetic order is undecided, since the lowest states are too close to rank with confidence.", "It has no gap, as the valence and conduction bands overlap, by at least 0.22 eV."]}, "run_times": {"relaxation_and_ground_state": ["The learned potential PET-MAD, first guess at the structure, which DFT may not use (12 atoms): 18 s on 4 vCPUs (AMD EPYC).", "r²SCAN single point, 2 runs (12 atoms): 16 s (120 k-points, light settings) and 24 s (48 k-points, spin-polarised) on 4 vCPUs (Intel Xeon).", "r²SCAN single point, 17 runs (spin-polarised): from 9 s (12 atoms, 120 k-points, light settings) to 6.3 min (48 atoms, 108 k-points) on 16 vCPUs (Intel Xeon), summing to 15 min.", "r²SCAN relaxation (12 atoms, 189 k-points, spin-polarised, 6 steps): 39 s on 16 vCPUs (Intel Xeon).", "r²SCAN single point with band energies, 4 runs (12 atoms, 432 k-points, spin-polarised): from 36 s (bands at 15 k-points) to 74 s (bands at 276 k-points) on 16 vCPUs (Intel Xeon), summing to 3.2 min.", "Together these used 5.1 vCPU-hours."]}}